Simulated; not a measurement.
{"molecule": "ZrEtCl2", "what": "The cross section and rate for the ionisation of dichloro(ethyl)zirconium by electrons, with its polarisability, in the gas", "formula": "C2H5Cl2Zr", "ligands": {"Et": "ethyl"}, "about": "Each species is calculated as one molecule in vacuum, in its lowest form found. Molecules are chosen to fill series, and some have never been made.", "note": "ZrEtCl2 has 1 further Zr–C contact at a bonding distance (2.58 Å) and 1 further Zr–H contact at a bonding distance (2.15 Å).", "series": ["The ions of MEtCl2, in the gas", "The ions of ZrCl2X, in the gas", "The ions of ZrEtClₙ, in the gas"], "method": {"structure": "The lowest form found of the neutral, a doublet, from starts that the learned potential OrbMol-v2 proposed. It was relaxed in ωB97X-D3(BJ), in PySCF.", "cross_section": "The binary-encounter-Bethe (BEB) model of Kim and Rudd (Phys. Rev. A 50, 3954), a formula with no fitted constant, on the binding and kinetic energies of Hartree–Fock orbitals from PySCF 2.15.1. Those are in def2-TZVP. The level with the largest share (99%) of the orbital that ωB97X-D3(BJ)'s ion lacks is moved to ωB97M-V's vertical ionisation energy, as is any that lies above that, and the others keep Hartree–Fock's energies, which are often too deep. The rates depend strongly on those levels, so they're rougher than the peak. It's the total over all the ions that a collision gives, but leaves out excitation followed by autoionisation. Orbitals of like energies are listed together. Atoms beyond Ne have that basis uncontracted, and SBKJC core potentials, after Huo and Kim (Chem. Phys. Lett. 319, 576). Ionisation from those cores is left out.", "on_G₀W₀'s_levels": "The same sum, on ωB97X-D3(BJ)'s orbitals in that basis, with their binding energies from PySCF's G₀W₀ (density-fitted, by analytic continuation), and with no level moved. Each estimates a band of the photoelectron spectrum, without spin–orbit coupling, though beyond about 20 eV a real band often breaks up into satellites. Levels that DFT puts deeper than 40 eV only keep DFT's energies, and are marked so. A level's make-up is Löwdin's, in the free atoms' orbitals. Each spin has levels of its own, which only roughly stand for the ion's multiplets.", "dipole_and_polarisability": "ωB97M-V without its VV10 term, in PySCF, with all electrons in x2c-TZVPPall and diffuse functions. The polarisability is the electronic part alone, from the dipole in small static fields."}, "checks_against_measurements": ["On 1 measured peak cross section of a transition metal's compound, BEB on Hartree–Fock's levels is off by 0.30 Å² (2.0%), but that is too few to judge. BEB on G₀W₀'s levels is off by 9.7%.", "The rates, and the cross sections away from the peak, aren't checked.", "On 23 measured first photoelectron bands of transition metals' compounds (mostly closed shells), G₀W₀ is off by a mean of 0.25 eV (2.6%) and at most 0.7 eV, which passes the limit of 5% that was set beforehand. Their deeper levels aren't checked.", "On 16 measured polarisabilities (of hydrides, halides, three metallocenes and OsO4), ωB97M-V is off by a mean of 0.31 Å³ (3.6%), which passes the limit of 6% that was set beforehand, as do its trends. It had no case like this one, so this counts as unchecked."], "vertical_ionisation_energy_eV": {"ωB97M-V": 6.9, "PBE0-D3(BJ)": 6.9, "r²SCAN-D4": 6.87, "B2GP-PLYP-D3(BJ)": 6.85, "CCSD(T)": 6.91}, "Hartree–Fock_orbitals_[binding_eV,kinetic_eV,electrons]": [[8.3, 32.8, 1, "moved to the ionisation energy"], [10.3, 32.3, 2], [12.4, 22.6, 4], [12.6, 22.2, 4], [13.3, 26.0, 2], [13.9, 24.6, 2], [14.2, 27.8, 2], [15.2, 30.9, 2], [16.8, 26.1, 2], [17.4, 24.4, 2], [23.2, 33.5, 2], [28.4, 33.3, 2], [28.7, 16.9, 4], [40.5, 41.7, 1], [41.9, 40.0, 3], [42.5, 40.1, 2], [69.1, 27.6, 2], [305.9, 435.9, 4]], "BEB_cross_section_Å²": {"8 eV": 0.174, "10 eV": 0.486, "12 eV": 0.964, "15 eV": 2.78, "20 eV": 6.6, "30 eV": 11.6, "50 eV": 15.4, "70 eV": 16.1, "100 eV": 15.5, "200 eV": 12.1, "500 eV": 7.0, "1000 eV": 4.22}, "its_peak": {"eV": 70, "Å²": 16.1}, "BEB_rate_coefficient_for_Maxwellian_electrons_m³_per_s": {"kT = 2 eV": {"value": 7.2e-16, "with_the_methods'_highest_and_lowest_ionisation_energies": [7.2e-16, 7.4e-16]}, "kT = 3 eV": {"value": 4.4e-15, "with_the_methods'_highest_and_lowest_ionisation_energies": [4.4e-15, 4.5e-15]}, "kT = 5 eV": {"value": 2.5e-14, "with_the_methods'_highest_and_lowest_ionisation_energies": [2.5e-14, 2.5e-14]}, "kT = 10 eV": {"value": 1.2e-13, "with_the_methods'_highest_and_lowest_ionisation_energies": [1.2e-13, 1.2e-13]}}, "on_G₀W₀'s_levels": {"G₀W₀_levels_[binding_eV,kinetic_eV,electrons,make-up]": [[6.9, 31.9, 1, "73% Zr 4d"], [9.5, 33.2, 2, "62% C 2p, 20% Zr 4d"], [11.7, 23.0, 4, "95% Cl 3p"], [11.9, 22.6, 4, "89% Cl 3p"], [12.4, 26.4, 2, "84% Cl 3p"], [12.9, 24.8, 2, "82% Cl 3p"], [13.4, 28.3, 2, "51% C 2p, 42% H 1s"], [14.1, 31.5, 2, "69% C 2p, 24% H 1s"], [15.7, 26.7, 2, "59% C 2p, 31% H 1s"], [16.3, 24.7, 2, "65% C 2p, 29% H 1s"], [20.6, 34.4, 2, "38% C 2s, 35% H 1s"], [24.2, 17.1, 4, "84% Cl 3s"], [24.7, 33.7, 2, "50% C 2s, 26% H 1s"], [36.3, 41.3, 1, "99% Zr 4p"], [37.3, 40.1, 5, "97% Zr 4p"], [61.0, 27.8, 2, "97% Zr 4s", "DFT's"], [280.0, 435.5, 4, "99% C 1s", "DFT's"]], "BEB_cross_section_Å²": {"8 eV": 0.172, "10 eV": 0.554, "12 eV": 1.19, "15 eV": 3.72, "20 eV": 8.01, "30 eV": 13.5, "50 eV": 17.6, "70 eV": 18.2, "100 eV": 17.4, "200 eV": 13.4, "500 eV": 7.68, "1000 eV": 4.61}, "its_peak": {"eV": 68, "Å²": 18.2}, "BEB_rate_coefficient_for_Maxwellian_electrons_m³_per_s": {"kT = 2 eV": 8.7e-16, "kT = 3 eV": 5.4e-15, "kT = 5 eV": 3e-14, "kT = 10 eV": 1.4e-13}, "agreement": "Its first level, at 6.92 eV, is within 1% of ωB97M-V's vertical ionisation energy. Its peak is 13% above that on Hartree–Fock's levels, and its rate at kT = 3 eV is 24% above theirs."}, "in_ωB97M-V": {"dipole_moment_D": 3.36, "mean_polarisability_Å³": 14.8}, "atoms_in_ωB97X-D3(BJ)_Å": "Zr 0.000 0.000 0.000; C -1.187 -1.378 1.824; C -1.352 -1.684 0.343; H -0.715 -2.177 2.396; H -0.491 -0.492 2.038; H -2.106 -1.068 2.321; H -2.373 -1.558 -0.014; H -0.974 -2.665 0.059; Cl -1.097 1.929 -0.778; Cl 2.172 -0.660 -0.608", "run_times": ["ωB97X-D3(BJ) relaxations of a neutral species, with its vibrations, and its single points in four functionals and with spin–orbit coupling, and its ions at that structure, its Hartree–Fock orbitals and its dipole in small fields, in PySCF (10 atoms): 960 s on 8 vCPUs (AMD EPYC).", "ωB97X-D3(BJ) single points of a neutral and its cation, with the neutral's Hartree–Fock orbitals and G0W0 levels, in PySCF (10 atoms): 168 s on 4 vCPUs (Intel Xeon)."]}